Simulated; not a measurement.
{"material": "amorphous SiO₂/largely crystalline HfO₂ with an oxide layer of 50% Al and 50% Bi", "family": "dipole layers between amorphous silica and largely crystalline hafnia", "design": {"dopant": "Bi", "codopant": "Al", "share": 50}, "added_cations_1e14_per_cm2": {"Al": 3.63, "Bi": 3.63}, "method": "Learned potentials made this structure. NEP89 quenched the two films, and PET-MAD relaxed them, and then, with every mass set to 25 u, melted the middle of the stack at 5000 K, held it at 3200 K for 4.5 ps, cooled it to 1400 K in 9 ps and then to 100 K, and relaxed it. r²SCAN at 500 eV (PAW, Γ point, dipole correction) then relaxed it for up to 12 steps, towards 0.12 eV/Å. Atoms tagged 0 stayed where the potentials put them, and those tagged 2 moved as one body. The undoped stacks' and crystalline oxides' values were calculated beforehand in the DFT code, with the same PAW files. A threshold shift is the vacuum step of a blank, which is the same stack with a layer of HfO₂, less this stack's.", "check_against_measurements": "This method missed its check: for six elements, differences between mean shifts were 0.32 V off, where 0.25 was allowed and predicting no change gives 0.44. That supports a large change's direction, and not its size. The other quantities are unchecked. Measured with Al alone, in other stacks: +40 mV for each 10¹⁴/cm² (Suarez-Segovia et al., IEEE Electron Device Letters), and +0.12 V for 0.56 nm of its oxide (Zheng et al., IEEE Transactions on Electron Devices, 2022). No measured shift was compared for Bi.", "limits": "There is no silicon channel, gate metal or fixed charge, and the layer was put at the interface by hand. The potentials have no explicit long-range electrostatics. PET-MAD's energies favour large dipoles more than r²SCAN's do, so it probably exaggerates differences between layers. The slab's free faces can set its gap. The melt's height is fixed by an assumed volume for each oxide, which the added thickness mostly repeats.", "note": "This is one small glass. Its step scatters from glass to glass by 0.6 to 1.2 V, depending on the layer, so only the mean of many is a prediction. A state's shares are as the DFT code divides it among the atoms, and another division would give other shares.", "zero_of_the_shifts": "The blank only adds HfO₂ to HfO₂, which should shift nothing, yet its vacuum step lies 0.26 ± 0.05 V from that of the stack with no layer, for an unknown cause. So the zero of these shifts is unsure by about that much, and those from the blank were mostly more negative than the measured ones.", "threshold_shift_of_all_cells_V": {"mean": -0.333, "standard_error": 0.073, "cells": 126, "mean_from_the_stack_with_no_layer": -0.07}, "r2SCAN": {"vacuum_step_hafnia_less_silica_eV": 0.851, "slab_gap_eV": 2.906, "highest_filled_state_shares": {"Si": 0.0, "O": 0.95, "Hf": 0.05, "Bi": 0.0, "Al": 0.0}, "lowest_empty_state_shares": {"Si": 0.23, "O": 0.51, "Hf": 0.0, "Bi": 0.26, "Al": 0.0}, "threshold_shift_V": -2.872, "largest_force_left_eV_per_angstrom": 0.097, "dopants": {"Al": {"effective_coordination_number": 4.43, "oxygen_bond_angstrom": 1.813, "share_of_its_oxygens_on_Si": 0.21, "share_of_its_oxygens_on_Hf": 0.71}, "Bi": {"effective_coordination_number": 3.23, "oxygen_bond_angstrom": 2.158, "share_of_its_oxygens_on_Si": 0.54, "share_of_its_oxygens_on_Hf": 0.46}}, "Si_O_Si_bridges": 41, "oxygens_on_one_Si": 13, "O_O_bonds": 0}, "structure_from_the_learned_potentials": {"cell_angstrom": [10.5, 10.5, 29.0], "elements": "Si O O Si O O Si O O O O O O O O O O O Si Si O Si O O O O Si Si O O Si O O Si Si O Si O Si Si O O O O Si Si O O O O O O O Si Si O O O Si Si Si O O Si O O O Si O O O Si O Hf Hf O Hf O O O Hf O O Hf O O O O O O Hf Hf Hf O O O O Hf O Hf Hf O O Hf Hf O O Hf O Hf Hf O Hf O Hf O Hf O O O O O Hf O O Hf O O O Hf O O O O O O O O O O O Hf O Hf Bi O O O O O Al O Al O Bi O Al O O Bi O Al O Bi", "tags": "11011001011100100110111101100100010001010000011110010010001101101000101011122212211221222112121122221112122112222112111122112212112121122122111211111111111111111111", "positions_angstrom": [[1.796, 8.706, 13.242], [3.291, 6.282, 10.018], [6.627, 9.704, 5.367], [9.004, 2.403, 11.927], [6.521, 6.001, 12.242], [6.718, 4.893, 7.561], [4.509, 2.993, 8.274], [5.896, 2.904, 9.114], [7.6, 8.615, 7.658], [9.752, 2.023, 13.303], [2.772, 5.303, 12.722], [6.735, 10.296, 9.564], [5.556, 5.339, 5.223], [1.045, 4.351, 5.884], [3.953, 9.782, 9.835], [8.348, 3.036, 8.224], [1.243, 9.675, 5.498], [7.399, 4.87, 10.03], [10.137, 6.282, 10.516], [0.204, 8.68, 6.274], [8.524, 6.013, 15.978], [7.937, 10.273, 10.742], [2.556, 0.912, 11.471], [9.745, 7.634, 9.772], [4.457, 6.346, 7.343], [8.004, 1.19, 11.481], [2.34, 5.478, 11.19], [7.862, 9.688, 6.444], [9.864, 2.401, 6.187], [10.158, 5.028, 9.487], [4.021, 10.445, 8.383], [7.293, 3.114, 5.776], [2.915, 6.08, 5.25], [0.49, 3.644, 9.727], [3.371, 5.82, 8.406], [4.822, 3.277, 6.694], [7.117, 3.914, 8.804], [9.303, 10.118, 9.879], [1.555, 5.878, 6.14], [7.689, 5.105, 11.597], [3.652, 4.265, 8.823], [3.831, 10.454, 5.263], [1.917, 5.953, 7.721], [3.85, 1.557, 8.473], [6.113, 4.17, 6.222], [2.643, 9.948, 10.874], [5.908, 7.72, 9.564], [1.059, 6.463, 11.198], [2.91, 8.835, 12.027], [1.891, 1.73, 6.116], [5.171, 9.845, 7.402], [1.8, 4.028, 10.614], [8.015, 0.734, 6.932], [0.844, 2.901, 6.62], [6.26, 9.24, 16.192], [9.223, 9.119, 5.766], [2.683, 10.059, 7.548], [0.941, 3.118, 8.234], [10.435, 9.05, 9.44], [6.496, 8.93, 8.768], [2.395, 0.167, 6.061], [6.283, 0.269, 15.655], [5.296, 8.312, 15.261], [8.362, 2.306, 6.753], [1.322, 9.479, 10.097], [4.749, 7.971, 5.344], [0.517, 7.113, 5.882], [4.431, 6.442, 5.729], [9.043, 6.005, 11.68], [0.293, 8.938, 7.881], [10.054, 2.694, 10.691], [5.069, 9.499, 5.803], [9.156, 3.646, 15.947], [7.367, 4.444, 16.916], [4.842, 1.665, 15.877], [3.76, 9.147, 21.957], [4.878, 7.399, 22.246], [6.242, 0.396, 23.718], [0.083, 8.912, 17.832], [3.759, 5.652, 21.958], [4.875, 0.398, 22.243], [10.478, 2.37, 18.001], [3.627, 5.879, 15.474], [7.541, 9.141, 23.347], [3.76, 2.15, 21.956], [7.58, 0.706, 19.614], [9.01, 5.645, 21.958], [6.287, 2.142, 21.76], [8.685, 0.392, 23.769], [7.646, 5.84, 18.485], [6.01, 2.044, 19.515], [2.292, 9.146, 23.351], [0.603, 5.555, 19.488], [3.436, 3.899, 23.77], [10.247, 0.43, 20.148], [0.304, 8.473, 12.729], [8.685, 3.89, 23.768], [4.875, 3.9, 22.244], [8.69, 7.393, 23.775], [7.538, 2.141, 23.344], [3.798, 10.135, 18.224], [7.507, 9.035, 11.697], [6.178, 3.233, 15.925], [2.29, 2.148, 23.346], [1.361, 9.587, 16.287], [0.994, 3.898, 23.72], [9.012, 9.141, 21.957], [0.908, 9.314, 19.616], [2.942, 2.78, 16.938], [10.129, 7.393, 22.249], [10.125, 3.893, 22.244], [1.041, 9.136, 21.767], [7.54, 5.642, 23.347], [10.364, 8.39, 15.548], [6.631, 9.287, 19.69], [3.442, 7.4, 23.777], [9.29, 2.114, 19.471], [10.037, 3.931, 20.133], [2.39, 5.24, 18.78], [7.597, 3.05, 18.511], [6.288, 9.139, 21.763], [6.248, 7.393, 23.72], [5.985, 5.688, 19.506], [1.766, 0.322, 18.116], [6.244, 3.896, 23.718], [2.29, 5.648, 23.35], [2.804, 9.007, 19.511], [1.037, 2.142, 21.762], [5.243, 3.864, 20.13], [3.265, 4.716, 17.109], [6.288, 5.643, 21.762], [2.448, 7.577, 14.226], [1.038, 5.642, 21.764], [4.934, 1.499, 17.975], [0.101, 7.401, 20.086], [3.436, 0.399, 23.768], [9.009, 2.14, 21.954], [5.409, 7.498, 20.054], [0.998, 7.392, 23.725], [0.994, 0.398, 23.719], [4.029, 1.924, 14.084], [9.016, 7.573, 17.442], [8.166, 8.367, 19.056], [10.126, 0.392, 22.245], [9.135, 1.655, 15.334], [0.184, 5.913, 14.288], [4.993, 0.246, 20.087], [10.375, 5.896, 17.645], [0.692, 1.145, 15.781], [1.517, 4.665, 15.799], [10.251, 5.134, 15.93], [2.849, 8.354, 16.86], [1.464, 1.861, 17.252], [8.007, 3.663, 12.241], [5.703, 7.843, 11.735], [3.434, 0.196, 16.278], [3.745, 7.623, 15.545], [5.66, 9.242, 17.78], [1.871, 10.052, 14.149], [9.325, 7.513, 13.975], [5.244, 5.107, 17.697], [2.067, 5.722, 14.363], [7.746, 8.642, 16.276], [2.128, 1.663, 13.451]]}, "structure_after_r2SCAN": {"cell_angstrom": [10.5, 10.5, 29.0], "elements": "Si O O Si O O Si O O O O O O O O O O O Si Si O Si O O O O Si Si O O Si O O Si Si O Si O Si Si O O O O Si Si O O O O O O O Si Si O O O Si Si Si O O Si O O O Si O O O Si O Hf Hf O Hf O O O Hf O O Hf O O O O O O Hf Hf Hf O O O O Hf O Hf Hf O O Hf Hf O O Hf O Hf Hf O Hf O Hf O Hf O O O O O Hf O O Hf O O O Hf O O O O O O O O O O O Hf O Hf Bi O O O O O Al O Al O Bi O Al O O Bi O Al O Bi", "tags": "11011001011100100110111101100100010001010000011110010010001101101000101011122212211221222112121122221112122112222112111122112212112121122122111211111111111111111111", "positions_angstrom": [[2.084, 8.86, 13.184], [3.325, 6.349, 9.958], [6.627, 9.704, 5.367], [9.133, 2.448, 12.0], [6.624, 6.014, 12.321], [6.718, 4.893, 7.561], [4.509, 2.993, 8.274], [5.898, 2.9, 9.093], [7.6, 8.615, 7.658], [9.92, 2.038, 13.335], [3.006, 5.431, 12.62], [6.913, 10.296, 9.616], [5.556, 5.339, 5.223], [1.045, 4.351, 5.884], [4.09, 9.77, 9.802], [8.348, 3.036, 8.224], [1.243, 9.675, 5.498], [7.408, 4.809, 10.076], [10.187, 6.313, 10.497], [0.204, 8.68, 6.274], [8.971, 6.307, 15.795], [8.111, 10.333, 10.797], [2.674, 0.939, 11.353], [9.794, 7.69, 9.796], [4.457, 6.346, 7.343], [8.124, 1.26, 11.506], [2.418, 5.561, 11.146], [7.862, 9.688, 6.444], [9.864, 2.401, 6.187], [10.208, 5.07, 9.453], [4.021, 10.445, 8.383], [7.293, 3.114, 5.776], [2.915, 6.08, 5.25], [0.536, 3.688, 9.732], [3.371, 5.82, 8.406], [4.822, 3.277, 6.694], [7.117, 3.914, 8.804], [9.48, 10.196, 9.929], [1.555, 5.878, 6.14], [7.758, 5.107, 11.632], [3.652, 4.265, 8.823], [3.831, 10.454, 5.263], [1.917, 5.953, 7.721], [3.85, 1.557, 8.473], [6.113, 4.17, 6.222], [2.785, 9.96, 10.82], [6.077, 7.716, 9.749], [1.108, 6.502, 11.183], [3.174, 8.872, 11.948], [1.891, 1.73, 6.116], [5.171, 9.845, 7.402], [1.853, 4.104, 10.601], [8.015, 0.734, 6.932], [0.844, 2.901, 6.62], [6.709, 9.494, 15.942], [9.223, 9.119, 5.766], [2.683, 10.059, 7.548], [0.941, 3.118, 8.234], [10.547, 9.076, 9.463], [6.645, 8.894, 8.91], [2.395, 0.167, 6.061], [6.712, 0.509, 15.353], [5.73, 8.531, 15.021], [8.362, 2.306, 6.753], [1.496, 9.423, 10.024], [4.749, 7.971, 5.344], [0.517, 7.113, 5.882], [4.431, 6.442, 5.729], [9.099, 6.028, 11.649], [0.293, 8.938, 7.881], [10.136, 2.753, 10.72], [5.069, 9.499, 5.803], [9.561, 3.936, 15.762], [7.769, 4.766, 16.707], [5.282, 1.93, 15.617], [4.356, 9.495, 21.734], [5.474, 7.747, 22.023], [6.838, 0.744, 23.495], [0.572, 9.24, 17.656], [4.355, 6.0, 21.735], [5.471, 0.746, 22.02], [10.874, 2.571, 17.702], [4.09, 6.098, 15.274], [8.137, 9.489, 23.124], [4.356, 2.498, 21.733], [8.099, 1.051, 19.382], [9.606, 5.993, 21.735], [6.883, 2.49, 21.537], [9.281, 0.74, 23.546], [8.157, 6.174, 18.279], [6.515, 2.385, 19.271], [2.888, 9.494, 23.128], [1.146, 5.891, 19.299], [4.032, 4.248, 23.547], [10.799, 0.788, 19.924], [0.608, 8.693, 12.634], [9.281, 4.238, 23.545], [5.471, 4.248, 22.021], [9.286, 7.742, 23.552], [8.134, 2.489, 23.121], [4.317, 10.449, 18.032], [7.733, 9.095, 11.769], [6.579, 3.529, 15.71], [2.886, 2.496, 23.123], [1.839, 9.833, 16.125], [1.59, 4.246, 23.497], [9.608, 9.489, 21.734], [1.447, 9.642, 19.426], [3.438, 3.026, 16.762], [10.725, 7.741, 22.026], [10.721, 4.241, 22.022], [1.637, 9.485, 21.544], [8.136, 5.99, 23.124], [10.787, 8.616, 15.407], [7.144, 9.63, 19.472], [4.037, 7.748, 23.554], [9.783, 2.429, 19.292], [10.611, 4.242, 19.884], [2.901, 5.512, 18.553], [8.089, 3.386, 18.282], [6.884, 9.488, 21.54], [6.844, 7.742, 23.497], [6.521, 6.038, 19.315], [2.278, 0.621, 17.927], [6.84, 4.244, 23.495], [2.886, 5.996, 23.127], [3.339, 9.304, 19.3], [1.633, 2.49, 21.539], [5.781, 4.201, 19.899], [3.793, 4.95, 16.922], [6.884, 5.991, 21.539], [2.781, 7.758, 14.159], [1.634, 5.99, 21.541], [5.479, 1.798, 17.713], [0.638, 7.739, 19.869], [4.032, 0.747, 23.545], [9.605, 2.489, 21.731], [5.959, 7.85, 19.834], [1.594, 7.741, 23.502], [1.59, 0.746, 23.496], [4.322, 2.175, 13.878], [9.516, 7.883, 17.258], [8.674, 8.728, 18.829], [10.722, 0.74, 22.022], [9.572, 1.874, 15.488], [0.573, 6.112, 14.162], [5.526, 0.579, 19.851], [10.851, 6.214, 17.468], [1.218, 1.426, 15.568], [1.954, 4.9, 15.71], [10.686, 5.382, 15.807], [3.319, 8.606, 16.687], [1.949, 2.135, 17.056], [8.142, 3.706, 12.321], [5.923, 7.936, 11.969], [3.922, 0.448, 16.075], [4.174, 7.842, 15.386], [6.147, 9.527, 17.531], [2.273, 10.237, 14.015], [9.648, 7.692, 13.911], [5.766, 5.448, 17.487], [2.435, 5.92, 14.27], [8.199, 8.893, 16.016], [2.397, 1.855, 13.321]]}, "run_times": ["melt and quench of 2 cells with the learned potential PET-MAD, 64 runs (164 atoms): 3,528 to 5,524 s each on 4 vCPUs (AMD EPYC).", "r²SCAN relaxation, 128 runs (164 atoms): 132 to 892 s each on 16 vCPUs (AMD EPYC, Intel Xeon).", "HSE06 single point, 4 runs (164 atoms): 434 to 742 s each on 16 vCPUs (AMD EPYC, Intel Xeon)."]}